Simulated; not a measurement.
{"formula": "LiSr3BiO6", "space_group": "C2/c", "property": "relaxed structure and formation energy", "method": {"name": "r²SCAN", "program": "dft", "known_error": "On oxides and halides in our tests, it missed measured formation enthalpies by 0.07 eV per atom and volumes by 1% on average. Its competing phases and elements may have used any of our builds. Put on one zero, their energies agreed within 0.13 meV per atom in nine of ten, but about one magnetic run in fifty ended in another state."}, "notes": ["The values with spin–orbit coupling rest on a further run, with no atom moved. All the others leave it out. In our tests on four compounds of Pb, formation energies lay 0.12 eV per atom below measured enthalpies on average without the coupling, and 0.03 below with it.", "The hull is built from a list of measured and predicted phases of these elements, in the same method. Most of those were relaxed by a learned potential and then loosely by DFT, which in a few left the potential's cell as it was.", "Without spin–orbit coupling, which lowers free atoms of Tl, Pb, Bi and Po, the cohesive energy is too high.", "A label such as Sr1 counts that element's sites, in the structure's order.", "The formation energy is relative to bcc Li, fcc Sr (ferromagnetic in r²SCAN, unlike the real metal; the moments lower that metal by about 8 meV per Sr atom), rhombohedral Bi and O₂ molecules.", "The gap in r²SCAN is typically 20 to 30% too narrow, by our tests."], "structure": {"cell": {"a": 9.538, "b": 9.969, "c": 6.882, "beta": 93.45}, "sites": [["Li", "4e", 0, 0.7302, 0.25], ["Sr", "4e", 0, 0.0993, 0.25], ["Sr", "8f", 0.1768, 0.4245, 0.3969], ["Bi", "4c", 0.25, 0.25, 0], ["O", "8f", 0.0623, 0.3537, 0.0424], ["O", "8f", 0.1337, 0.0768, 0.9252], ["O", "8f", 0.2326, 0.3118, 0.7083]], "relaxed_in": "r²SCAN", "before_relaxation": {"source": "a calculated one from the Materials Project", "space_group": "Cc", "cell": {"a": 9.669, "b": 10.103, "c": 6.991, "beta": 93.35}, "sites": [["Li", "4a", 0, 0.239, 0], ["Sr", "4a", 0.011, 0.401, 0.4793], ["Sr", "4a", 0.1859, 0.0754, 0.6283], ["Sr", "4a", 0.3336, 0.4257, 0.8312], ["Bi", "4a", 0.2615, 0.2498, 0.227], ["O", "4a", 0.0734, 0.1456, 0.2729], ["O", "4a", 0.1395, 0.4203, 0.1515], ["O", "4a", 0.2477, 0.185, 0.9364], ["O", "4a", 0.2797, 0.3134, 0.52], ["O", "4a", 0.3803, 0.0787, 0.3073], ["O", "4a", 0.4456, 0.358, 0.1789]]}}, "values": {"formation_energy_eV_per_atom": -2.353, "energy_above_hull_meV_per_atom": 0, "cohesive_energy_eV_per_atom": 4.74, "band_gap_eV": 2.67, "gap_is_direct": false, "least_direct_gap_eV": 2.94, "density_g_per_cm3": 5.84, "volume_Å3_per_atom": 14.85, "magnetic_order": "none", "formation_energy_with_spin_orbit_eV_per_atom": -2.312, "band_gap_with_spin_orbit_eV": 2.7, "least_direct_gap_with_spin_orbit_eV": 2.97, "dimensions_of_bonding": 3, "is_polar": false, "nearest_neighbours_Å": {"Bi–O": 2.1, "Li–O": 2.23, "Sr–O": 2.45}, "neighbours": {"Li": "6 O (2 at 2.23, 2 at 2.29 and 2 at 2.57 Å) [distorted LiO₆ trigonal prism]", "Sr1 and Sr2": "8 O at 2.45 to 2.99 Å", "Bi": "6 O at 2.10 Å [BiO₆ octahedron]", "O1 and O3": "1 Bi at 2.10 Å, 1 Li at 2.23 to 2.29 Å and 4 Sr at 2.45 to 2.99 Å", "O2": "1 Bi at 2.10 Å, 4 Sr at 2.45 to 2.94 Å and 1 Li at 2.57 Å"}, "shortest_distances_of_other_pairs_Å": {"Li–Bi": 2.86, "Sr–Bi": 3.35, "Li–Sr": 3.41, "Sr–Sr": 3.73}, "lowest_mixture_of_other_formulas": [{"formula": "Sr6Bi2O11", "space_group": "P1", "share_of_atoms": 0.576, "formation_energy_eV_per_atom": -2.376, "structure_is_by_analogy": true}, {"formula": "Li6Sr3Bi2O11", "space_group": "Pmma", "share_of_atoms": 0.333, "formation_energy_eV_per_atom": -2.081, "structure_is_by_analogy": true}, {"formula": "SrO", "space_group": "Fm-3m", "share_of_atoms": 0.091, "formation_energy_eV_per_atom": -2.976, "structure_is_from": "the Materials Project"}], "energy_above_that_mixture_meV_per_atom": -21}, "notes_on_the_results": {"notes": ["DFT reaches this structure both by itself and after a learned potential has taken the relaxation's first steps. No distortion of lower symmetry was looked for, except any that an order of spins or orbitals brings, so the crystal may be unstable against one.", "The crystal's relaxation began in space group Cc with 22 atoms in the primitive cell, and ended within 0.03 Å of the higher symmetry of space group C2/c.", "Through its 6 O, Li shares faces with 2 Bi, edges with 9 Sr, and corners with 6 Sr. Through its 8 O, each Sr shares faces with 4 Sr and 2 Bi, edges with 3 Li and 4 Sr, and corners with 2 Li, 4 Sr and 2 Bi. Through its 6 O, Bi shares faces with 2 Li and 6 Sr, and corners with 6 Sr.", "Another structure of this formula, one from the Materials Project in space group Cc, is level with the crystal, and has nearly the same volume.", "No moments survive from a start with parallel spins.", "The band gap is indirect, from the zone-boundary point k = (0, 1, 0) to Γ. The least direct gap lies at Γ. Here k is in the reciprocal axes of the conventional cell."]}, "run_times": {"relaxation_and_ground_state": ["The learned potential PET-MAD, first guess at the structure, which DFT may not use (22 atoms): 11 s on 4 vCPUs (AMD EPYC).", "r²SCAN single point, 3 runs (22 atoms): from 9 s (16 k-points) to 47 s (30 k-points, spin-polarised) on 4 vCPUs, summing to 1.7 min.", "r²SCAN relaxation, 3 runs (22 atoms): from 12 s (16 k-points, 7 steps) to 24 s (30 k-points, 8 steps) on 16 vCPUs (Intel Xeon), summing to 58 s.", "r²SCAN single point with band energies (22 atoms, 30 k-points, bands at 75 k-points): 23 s on 16 vCPUs (Intel Xeon).", "r²SCAN single point with band energies (22 atoms, 30 k-points, bands at 10 k-points): 26 s on 4 vCPUs (Intel Xeon).", "r²SCAN+SOC single point with band energies (22 atoms, 16 k-points, bands at 11 k-points): 30 s on 16 vCPUs (Intel Xeon).", "Together these used 39 vCPU-minutes."]}}